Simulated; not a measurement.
{"formula": "NaNH2", "space_group": "Fddd", "property": "phonon spectrum", "method": {"name": "harmonic phonons by finite displacements in r²SCAN", "program": "Our DFT code for the forces and phonopy 4.13 for the interpolation, with our own scripts for the force constants and sums", "known_error": "In our tests of r²SCAN, 11 of 136 crystals with a measured structure had an imaginary mode, and in 7 crystals whose lowest mode was at 20i to 73i cm⁻¹, VASP's lay within 9 cm⁻¹ of it."}, "notes": ["The LO–TO splitting is from Born charges and ε∞ found by perturbation theory in our DFT code with r²SCAN.", "The zone's boundary is listed only where a wave doubles the cell.", "A negative frequency is an imaginary one.", "Wavevectors q are in the reciprocal axes of the conventional cell.", "The remaining notes are on the crystal's structure and ground state.", "The gap in r²SCAN is typically 20 to 30% too narrow, by our tests."], "caution": "Some of these results are doubtful; see the notes after them.", "values": {"has_imaginary_modes": null, "highest_frequency_cm-1": 3457, "optical_frequencies_at_gamma_cm-1": [4, 71, 125, 126, 154, 166, 177, 182, 182, 183, 193, 216, 218, 232, 242, 256, 262, 270, 271, 272, 274, 291, 302, 317, 321, 382, 443, 510, 533, 544, 554, 569, 595, 1522, 1525, 1533, 1587, 3378, 3381, 3383, 3384, 3448, 3449, 3455, 3457], "frequencies_at_zone_boundary_cm-1": {"q = (1, 0, 0)": [21, 21, 73, 73, 91, 91, 126, 126, 160, 160, 180, 180, 205, 205, 206, 206, 254, 254, 256, 256, 271, 271, 292, 292, 299, 299, 324, 324, 452, 452, 536, 536, 537, 537, 565, 565, 1525, 1525, 1561, 1561, 3379, 3379, 3384, 3384, 3448, 3448, 3456, 3456], "q = (0, 0, 1)": [41, 41, 65, 65, 92, 92, 116, 116, 162, 162, 179, 179, 191, 191, 223, 223, 251, 251, 257, 257, 273, 273, 282, 282, 302, 302, 372, 372, 477, 477, 479, 479, 548, 548, 574, 574, 1530, 1530, 1558, 1558, 3379, 3379, 3384, 3384, 3452, 3452, 3453, 3453], "q = (1/2, 1/2, 1/2)": [41, 53, 71, 78, 90, 91, 120, 127, 158, 162, 166, 180, 185, 203, 215, 218, 249, 250, 252, 266, 268, 280, 284, 291, 293, 311, 325, 356, 453, 454, 506, 510, 542, 552, 567, 584, 1526, 1528, 1544, 1566, 3379, 3382, 3382, 3383, 3448, 3452, 3453, 3456], "q = (0, 1, 0)": [45, 45, 50, 50, 91, 91, 134, 134, 149, 149, 180, 180, 196, 196, 224, 224, 250, 250, 251, 251, 291, 291, 293, 293, 306, 306, 319, 319, 474, 474, 490, 490, 538, 538, 581, 581, 1524, 1524, 1558, 1558, 3379, 3379, 3383, 3383, 3452, 3452, 3453, 3453]}, "dispersion_cm-1": {"(ζ, 0, 0)": {"ζ = 0": [0, 0, 0, 4, 71, 125, 126, 154, 166, 177, 182, 183, 186, 193, 216, 218, 232, 242, 256, 262, 270, 271, 274, 291, 302, 317, 321, 345, 385, 443, 510, 533, 544, 554, 569, 595, 1522, 1530, 1533, 1587, 3380, 3381, 3383, 3384, 3448, 3449, 3455, 3457], "ζ = 1/12*": [-14, 9, 11, 21, 71, 124, 127, 153, 166, 177, 182, 183, 186, 193, 216, 218, 232, 243, 256, 262, 269, 270, 276, 291, 302, 317, 322, 345, 385, 444, 510, 534, 544, 554, 569, 594, 1522, 1529, 1533, 1586, 3380, 3381, 3383, 3384, 3448, 3449, 3455, 3457], "ζ = 1/2*": [33, 38, 58, 62, 76, 107, 126, 126, 170, 172, 175, 180, 194, 202, 212, 214, 234, 252, 258, 260, 262, 279, 280, 289, 293, 311, 331, 332, 403, 478, 495, 535, 546, 561, 566, 576, 1525, 1525, 1542, 1573, 3379, 3382, 3383, 3384, 3448, 3449, 3456, 3457], "ζ = 1": [21, 21, 73, 73, 91, 91, 126, 126, 160, 160, 180, 180, 205, 205, 206, 206, 254, 254, 256, 256, 271, 271, 292, 292, 299, 299, 324, 324, 452, 452, 536, 536, 537, 537, 565, 565, 1525, 1525, 1561, 1561, 3379, 3379, 3384, 3384, 3448, 3448, 3456, 3456]}, "(0, ζ, 0)": {"ζ = 0": [0, 0, 0, 4, 72, 125, 126, 154, 166, 177, 182, 182, 183, 193, 216, 218, 232, 242, 256, 270, 271, 272, 274, 281, 302, 317, 321, 379, 382, 443, 510, 533, 544, 554, 569, 634, 1522, 1525, 1533, 1587, 3378, 3381, 3383, 3384, 3448, 3449, 3455, 3457], "ζ = 1/2*": [29, 42, 42, 53, 102, 108, 112, 148, 152, 155, 169, 174, 200, 201, 204, 224, 246, 254, 254, 258, 268, 275, 284, 295, 296, 318, 329, 352, 424, 455, 492, 530, 538, 553, 559, 618, 1523, 1525, 1541, 1577, 3378, 3380, 3383, 3383, 3449, 3450, 3454, 3456], "ζ = 1": [45, 45, 50, 50, 91, 91, 134, 134, 149, 149, 180, 180, 196, 196, 224, 224, 250, 250, 251, 251, 291, 291, 293, 293, 306, 306, 319, 319, 474, 474, 490, 490, 538, 538, 581, 581, 1524, 1524, 1558, 1558, 3379, 3379, 3383, 3383, 3452, 3452, 3453, 3453]}, "(0, 0, ζ)": {"ζ = 0": [0, 0, 0, 4, 71, 125, 126, 161, 166, 177, 182, 182, 183, 193, 216, 218, 232, 242, 256, 262, 271, 272, 274, 291, 291, 302, 321, 382, 423, 443, 510, 533, 547, 554, 569, 595, 1522, 1525, 1533, 1587, 3378, 3381, 3383, 3384, 3449, 3449, 3455, 3457], "ζ = 1/4*": [-14, 23, 24, 32, 73, 120, 123, 158, 168, 170, 177, 183, 189, 192, 217, 218, 234, 242, 257, 259, 271, 273, 275, 291, 292, 302, 324, 393, 420, 445, 509, 529, 546, 555, 566, 594, 1523, 1526, 1535, 1584, 3378, 3381, 3383, 3384, 3449, 3449, 3454, 3456], "ζ = 1/2*": [-4, 38, 42, 60, 75, 111, 114, 152, 155, 172, 175, 182, 190, 191, 218, 219, 241, 245, 255, 257, 274, 274, 274, 290, 296, 302, 333, 410, 419, 451, 505, 517, 545, 560, 561, 590, 1526, 1527, 1539, 1578, 3378, 3380, 3383, 3384, 3450, 3450, 3454, 3456], "ζ = 1": [41, 41, 65, 65, 92, 92, 116, 116, 162, 162, 179, 179, 191, 191, 223, 223, 251, 251, 257, 257, 273, 273, 282, 282, 302, 302, 372, 372, 477, 477, 479, 479, 548, 548, 574, 574, 1530, 1530, 1558, 1558, 3379, 3379, 3384, 3384, 3452, 3452, 3453, 3453]}}, "density_of_states": {"bin_width_cm-1": 200, "percent_of_modes": [28, 31, 16, 0, 0, 0, 0, 8, 0, 0, 0, 0, 0, 0, 0, 0, 8, 8], "percent_imaginary": "<0.1"}, "mean_frequency_cm-1": null, "zero_point_energy_meV_per_atom": null, "vibrational_entropy_J_per_K_mol_atoms": null, "isochoric_heat_capacity_J_per_K_mol_atoms": null}, "measured": ["The measured heat capacity is 16.55 J/(K·mol of atoms), at 298 K, from a thermochemical table (quoted by the CRC Handbook of Chemistry and Physics, 2000).", "The measured standard entropy is 19.23 J/(K·mol of atoms), at 298 K, from a thermochemical table (quoted by the CRC Handbook of Chemistry and Physics, 2000).", "A measured heat capacity is at constant pressure, and so tends to lie above one at constant volume. It also includes any share of the spins and of the conduction electrons.", "A measured entropy includes any share of the spins and of the conduction electrons, and what expansion adds, which a value at a fixed volume leaves out.", "Measured: highest zone-centre phonon 3258 cm⁻¹ (powder, 295 K, Raman spectroscopy).", "Measured: highest zone-centre phonon 3261 cm⁻¹ (powder, 295 K, Raman spectroscopy)."], "structure": {"origin_choice": 2, "cell": {"a": 7.843, "b": 9.01, "c": 10.192}, "sites": [["Na", "16g", 0.125, 0.125, 0.272], ["N", "16e", 0.366, 0.125, 0.125], ["H", "32h", 0.051, 0.3399, 0.804]], "relaxed_in": "r²SCAN", "starting_structure": "a measured one, of the deuterated compound, from the Crystallography Open Database"}, "ground_state": {"method": "r²SCAN", "program": "our DFT code", "energy_above_hull_meV_per_atom": 0, "magnetic_order": "none"}, "notes_on_the_results": {"notes": ["The force constants are from frozen waves at 5 distinct wavevectors, on a superlattice that is at least 11 Å across. One more wave was calculated, where the interpolation was imaginary.", "It isn't settled whether any mode is imaginary. The lowest calculated mode is 24i cm⁻¹ at q = (0, 0, 1/3). That mode's stiffness is within the calculation's noise of zero. It has 47% of its kinetic energy on Na, 30% on N and 23% on H. H moves furthest.", "The optical frequencies at Γ are without the shift of the longitudinal modes, which takes none above the highest.", "The sums over the modes don't count as values, since they need every mode to be real, which is in doubt. With every imaginary mode taken as a real one of the same size, the sums over the zone give a mean frequency of 901 cm⁻¹, a zero-point energy of 167.5 meV per atom, and at 298 K an entropy of 19.3 and a heat capacity of 15.9 J/(K·mol of atoms). The lowest gap in the spectrum runs from 634 to 1522 cm⁻¹.", "The dispersion's lines are in the reciprocal axes of the conventional cell, and run from Γ up to the wave that doubles the primitive cell. A point with * is interpolated, which is least sure for the lowest branches, and can make a real mode imaginary. At ζ = 0 the longitudinal modes have their shift for that direction. Here the interpolation may well make the lowest modes too soft."]}, "run_times": {"this_property": ["Our DFT code, r²SCAN single point, 2 runs (16 atoms): 11 s (144 k-points) and 13 s (128 k-points) on 4 vCPUs (AMD EPYC).", "Our DFT code, r²SCAN single point, 66 runs: from 5 s (16 atoms, 128 k-points) to 31 s (96 atoms, 24 k-points) on 16 vCPUs (AMD EPYC), summing to 13 min.", "Our DFT code, r²SCAN DFPT permittivity and Born charges with their ground state (16 atoms, 105 k-points, further k-points of its own for the field's response): 12 s on 16 vCPUs (AMD EPYC).", "phonopy, phonon spectrum and thermal properties from given force constants (16 atoms): 10 s on 4 vCPUs (Intel Xeon).", "phonopy, phonon density of states from given force constants (16 atoms): 4 s on 4 vCPUs (Intel Xeon).", "phonopy, phonon dispersion from given force constants (16 atoms): 2 s on 4 vCPUs (Intel Xeon).", "Together these used 3.4 vCPU-hours."]}}